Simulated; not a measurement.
{"formula": "Ge", "space_group": "Fd-3m", "property": "a dopant's or impurity's charge states, levels and formation energy", "of": {"defect": "Pb on Ge's site"}, "series": ["Guests on Ge's site in Ge (Fd-3m)", "Pb on Ge's site in different crystals"], "results": {"r²SCAN": {"method": {"name": "r²SCAN supercell at one k-point, searched from several starting structures in PBEsol, corrected for its size, and set against HSE06's band edges, with the energies of the states that are stable or nearly so from a larger supercell of 128 atoms at four k-points", "program": "VASP 6.6.1 for the supercells and the alignment of the band edges, and our DFT code for the host's permittivities, gap in HSE06 and competing phases, with our own scripts for the search, the relaxations and the size correction", "known_error": "As it's run here, against 16 measured levels of s and p elements on a site (12 in Si or Ge), this method was 0.09 eV off on average, or 7% of the gap (34% at worst), where guessing mid-gap is 31% off. That passed our mark. It gave no value for 2 more. For impurities of all sorts it missed our pass mark in Ge, since it lacked over a fifth of the levels and it often mistook the change from one guest to another: 29 levels were 24% of the gap off on average, and mostly too high. The tests of the method as it's run here weren't blind: the calculation, and our rules for which values count, were refined after results on those cases had been seen, though nothing was fitted to them. Formation energies were checked only for 8 interstitial 3d metals in Si, and were 0.43 eV (16%) from measured ones on average, and mostly too low.", "formation_energies": "They are VASP's, all raised by 0.01 eV, which is our DFT code's difference from it on single points at a charge of 0, each with its own elements. That is because VASP's PAW files here are lighter."}, "values": {"host_band_gap_in_HSE06_eV": 0.76, "stable_charges": [0], "transition_levels": [], "formation_energy_with_fermi_level_at_valence_band_top_eV": {"0": 0.93}, "formation_energy_with_fermi_level_in_mid_gap_eV": 0.93, "growth_for_these_energies": {"favours_the_defect": "most", "chemical_potentials_from_elements_at_0_K_eV": {"Pb": 0.0, "Ge": 0.0}, "in_equilibrium_with": ["elemental Pb"]}}, "bader_charges": {"method": "Bader's partition of r²SCAN's density in our DFT code, on VASP's structures and spins, in units of e. They are usually much smaller than formal charges.", "by_the_cell's_charge": {"0": {"guest": 0.1, "atom_that_it_replaces": 0.0, "nearest_neighbours": [{"element": "Ge", "count": 4, "mean_charge": -0.05, "in_the_perfect_crystal": 0.0}]}}}, "second_code": {"method": "Our DFT code repeated the stable states in r²SCAN as single points on VASP's structures and spins, with its own PAW files and its own energies of the elements. It then searched each for a lower electronic state, with the spin free and the atoms held. The structures, the band edges, any change in a larger supercell and any hydrogen-like estimate are taken from the first calculation, so those aren't checked.", "formation_energy_from_the_elements_in_mid_gap": {"VASP_eV": 0.91, "dft_eV": 0.93, "difference_as_percent": 1.5}, "search_by_charge": {"0": "It found no state more than 0.05 eV lower."}}}, "HSE06": {"method": {"name": "HSE06 supercell at one k-point, with the atoms relaxed from where r²SCAN left them after a search in PBEsol, and corrected for its size, with r²SCAN's changes of energy in a larger supercell of 128 atoms at four k-points", "program": "Our DFT code, after the semilocal runs in VASP 6.6.1, with our own scripts for the search, the relaxations and the size correction", "known_error": "As it's run here, against 18 measured levels of s and p elements on a site (13 in Si or Ge), this method was 0.08 eV off on average, or 9% of the gap (36% at worst), and mostly too high, where guessing mid-gap is 32% off. That passed our mark. For impurities of all sorts it missed our pass mark in Ge, since it lacked over a fifth of the levels and it often mistook the change from one guest to another: 30 levels were 24% of the gap off on average, and mostly too high. The tests of the method as it's run here weren't blind: the calculation, and our rules for which values count, were refined after results on those cases had been seen, though nothing was fitted to them."}, "values": {"host_band_gap_eV": 0.76, "stable_charges": [0], "transition_levels": []}}, "DD-RSH-CAM": {"method": {"name": "DD-RSH-CAM supercell at one k-point, with the atoms relaxed from where r²SCAN left them after a search in PBEsol, and corrected for its size, with r²SCAN's changes of energy in a larger supercell of 128 atoms at four k-points", "program": "Our DFT code, after the semilocal runs in VASP 6.6.1, with our own scripts for the search, the relaxations and the size correction", "known_error": "As it's run here, against 16 measured levels of s and p elements on a site (13 in Si or Ge), this method was 0.10 eV off on average, or 10% of the gap (42% at worst), and mostly too high, where guessing mid-gap is 31% off. That passed our mark. It gave no value for 2 more. For impurities of all sorts it missed our pass mark in Ge, since it lacked over a fifth of the levels and it often mistook the change from one guest to another: 30 levels were 23% of the gap off on average, and mostly too high. The tests of the method as it's run here weren't blind: the calculation, and our rules for which values count, were refined after results on those cases had been seen, though nothing was fitted to them."}, "values": {"host_band_gap_eV": 0.71, "stable_charges": [0], "transition_levels": []}}}, "agreement": "The functionals r²SCAN, HSE06 and DD-RSH-CAM agree that this defect stays neutral, with no donor or acceptor level. These results aren't independent: the hybrids start from r²SCAN's structures and spins, or from each other's, and try no other charge, and r²SCAN takes HSE06's band edges.", "formation_energy_from_the_elements_in_mid_gap": {"about": "The guest comes from its element at 0 K, and any atom that it replaces returns to its own, so no compound limits their chemical potentials. The Fermi level is in the middle of HSE06's gap, and each method has its own lowest charge there. The elements have r²SCAN's structures and magnetic orders in each method, but for weak moments and moves worth under 0.05 eV, and any change that r²SCAN found in a larger supercell is added in each. Unless it's noted otherwise, the r²SCAN and rev-vdW-DF2 values are VASP's, shifted by our DFT code's difference from it on single points in r²SCAN. The HSE06 value comes from the same code and supercells as its levels, with no dispersion forces. The rev-vdW-DF2 value comes from single points in VASP on r²SCAN's structures and spins, at each charge within 0.5 eV of the lowest in r²SCAN. HSE06's and rev-vdW-DF2's formation energies haven't been checked against measurements.", "r²SCAN": {"program": "VASP, shifted towards our DFT code", "charge": 0, "energy_eV": 0.93}, "HSE06": {"program": "our DFT code", "charge": 0, "energy_eV": 0.99, "by_charge_with_fermi_level_at_valence_band_top_eV": {"0": 0.99}}, "rev-vdW-DF2": {"program": "VASP, shifted towards our DFT code", "charge": 0, "energy_eV": 1.22}, "agreement": {"on_the_sign": "they agree", "spread_eV": 0.29, "spread_as_percent_of_the_mean_size": 28}}, "explaining_quantities": {"about": "These are for the first supercell, and the charges that came out stable, except those whose energy is only an estimate. Each functional relaxes from the last one's structure, and stops once it's predicted to gain under 8 meV more (16 in r²SCAN, after its first step), so distances may be a few hundredths of an Å off its own minimum, or still the last one's. One k-point can split bonds that should be equal, by as much as 6% for a soft centre in a narrow gap, and so a splitting of that size doesn't show a real distortion. A guest's move off its site may be false too. Orbitals are Kohn–Sham ones at the supercell's one k-point, which misses the band edges, and count from that functional's own valence-band top with no correction for the cell's charge, so they aren't transition levels. The nearest atoms needn't all be bonded.", "host_band_edges_on_r²SCAN's_structure_with_the_mean_potentials_aligned": {"r²SCAN": {"valence_band_top_eV": 0.0, "conduction_band_bottom_eV": 0.39}, "HSE06": {"valence_band_top_eV": -0.14, "conduction_band_bottom_eV": 0.62}}, "host_static_permittivity_in_r²SCAN_principal_values": [17.6, 17.6, 17.6], "r²SCAN": {"moments_and_shares": "within VASP's atomic spheres", "nearest_atoms_of_the_replaced_atom_Å": {"Ge": [2.45, 2.45, 2.46, 2.46]}, "by_charge": {"0": {"no_atom_moved_in_this_functional": true, "nearest_atoms_Å": {"Ge": [2.62, 2.62, 2.62, 2.63]}, "guest_off_its_site_Å": 0.06, "largest_move_of_a_host_atom_Å": 0.2, "the_cell's_moment_μB": 0, "highest_filled_orbital": {"eV": -0.16, "percent_on_the_guest": 4}, "lowest_empty_orbital": {"eV": 1.06, "percent_on_the_guest": 1}}}}, "HSE06": {"moments_and_shares": "Hirshfeld's and Voronoi's, in our DFT code", "nearest_atoms_of_the_replaced_atom_Å": {"Ge": [2.45, 2.45, 2.46, 2.46]}, "by_charge": {"0": {"no_atom_moved_in_this_functional": true, "nearest_atoms_Å": {"Ge": [2.62, 2.62, 2.62, 2.63]}, "guest_off_its_site_Å": 0.06, "largest_move_of_a_host_atom_Å": 0.2, "the_cell's_moment_μB": 0, "highest_filled_orbital": {"eV": -0.23, "percent_on_the_guest": 4}, "lowest_empty_orbital": {"eV": 1.45, "percent_on_the_guest": 1}}}}, "DD-RSH-CAM": {"moments_and_shares": "Hirshfeld's and Voronoi's, in our DFT code", "nearest_atoms_of_the_replaced_atom_Å": {"Ge": [2.45, 2.45, 2.46, 2.46]}, "by_charge": {"0": {"no_atom_moved_in_this_functional": true, "nearest_atoms_Å": {"Ge": [2.62, 2.62, 2.62, 2.63]}, "guest_off_its_site_Å": 0.06, "largest_move_of_a_host_atom_Å": 0.2, "the_cell's_moment_μB": 0, "highest_filled_orbital": {"eV": -0.19, "percent_on_the_guest": 4}, "lowest_empty_orbital": {"eV": 1.31, "percent_on_the_guest": 1}}}}}, "structure": {"host": {"relaxed_in": "r²SCAN", "relaxed_by": "our DFT code", "origin_choice": 2, "cell": {"a": 5.676}, "sites": [["Ge", "8a", 0.125, 0.125, 0.125]], "starting_structure": "a measured one from the Crystallography Open Database"}, "defect_in_r²SCAN": {"supercell_vectors_Å": [[8.515, -8.515, 0.0], [8.515, 0.0, 8.515], [0.0, -8.515, 8.515]], "the_16_nearest_atoms_from_the_guest_by_charge_Å": {"0": [["Ge", 1.49, -1.49, 1.55], ["Ge", -1.51, 1.49, 1.54], ["Ge", 1.52, 1.54, -1.47], ["Ge", -1.54, -1.53, -1.48], ["Ge", 2.85, 0.01, -2.8], ["Ge", -2.87, 0.01, -2.8], ["Ge", -0.01, 2.88, -2.8], ["Ge", -0.03, -2.87, -2.81], ["Ge", 2.85, -2.85, 0.07], ["Ge", 2.85, 2.87, 0.07], ["Ge", -2.87, -2.85, 0.07], ["Ge", -2.87, 2.86, 0.07], ["Ge", -0.02, -2.84, 2.91], ["Ge", 2.84, 0.01, 2.92], ["Ge", -0.01, 2.85, 2.91], ["Ge", -2.86, 0.0, 2.91]]}}}, "notes": {"on all the methods": ["Charges from +2 to −2 were calculated, in a supercell of 54 atoms whose images lie 12.0 Å apart. There, at one mean-value k-point, away from Γ, VASP relaxed 21 defect structures with PBEsol, and then, with r²SCAN, the best at each charge that the defect held. A relaxation stops, often at its first step in the second functional, once it is predicted to gain under 4 meV more in the first or 8 meV in the second (16 after its first step), and that gain is counted. One that runs out of steps may have up to 50 meV left. The size correction (after Kumagai and Oba) uses a static permittivity of 17.6. Across a direct gap of only 0.35 eV that permittivity may be too large, and so the correction too small. Of the structures in PBEsol, 4 began from random distortions, at a charge of 0. Where PBEsol left other forms near the best there, the lowest few were relaxed in r²SCAN too. That stage found no clearly lower state that is counted.", "At a charge of 0, it has 4 Ge at 2.62 Å, where Ge had 4 Ge at 2.46 Å.", "Spin–orbit coupling is left out, and could move a level in the 6p shell of Pb by half an eV or more, though hardly one in its 6s shell.", "Only the nearest neighbours are listed, so longer bonds may be left out.", "Every value leaves out spin–orbit coupling, which in r²SCAN narrows the host's gap by 0.09 eV (26%).", "The host was relaxed with its symmetry kept. On a coarser k-mesh that both codes took, VASP's gap with the supercell's PAW files differs from our DFT code's in HSE06 by −0.033 eV (−4.3%), and in DD-RSH-CAM by −0.028 eV (−4.0%).", "DD-RSH-CAM's share of exact exchange comes from the electronic permittivity in r²SCAN, and wasn't made self-consistent. Fitted to the screening in the random-phase approximation on r²SCAN's bands, its inverse range is 1.20 Å⁻¹.", "On r²SCAN's lattice Ge's conduction-band bottom lies at Γ in r²SCAN, and in HSE06 the valleys at Γ and L are level to within 0.01 eV. A shallow donor's estimate takes the mass at Γ, which is much lighter, so it is too shallow.", "The search can still miss a lower structure. In 91 settled defects of a random sample, twelve further random starting structures at each charge that they held lowered the least energy at some Fermi level by over 0.1 eV in 11, in r²SCAN's first supercell. The median of those falls was 0.4 eV (17% of the gap), and the largest 1.9 eV. Counting unstable charges too, 27 of 424 states fell by over 0.1 eV. This record's values include no such further random structures.", "To scale any error here, 0.1 eV is 13% of this crystal's gap in HSE06. The tests and other runs of ours that the methods' notes cite mostly used earlier builds of the programs."], "on r²SCAN": ["Aligned by the mean electrostatic potential, HSE06's valence-band top lies 0.14 eV below r²SCAN's, and its conduction-band bottom 0.23 eV above r²SCAN's, whose gap is 0.39 eV with the supercell's settings. Unless it is said below, a deep level stays put while those edges move, so its depth changes by that edge's shift.", "With r²SCAN, VASP also relaxed the states that are stable or nearly so in a larger supercell, of 128 atoms whose images lie 16.1 Å apart, and corrected them likewise. That changed their energies by −0.06 eV at 0. In that cell they and the perfect crystal were last relaxed with four k-points in place of one, which by itself changed their energies by up to 0.01 eV. The results include those changes, while the structures are the first cell's. Any other charge takes the change of the nearest one that was repeated. Counting from the valence-band top, the first cell alone gave no level in the gap.", "The defect is neutral at every Fermi level, with no level in the gap.", "With the Fermi level at the valence-band top, the formation energy is 3.62 eV at a charge of −2. By these runs that charge is never stable, and in a larger cell the defect may not keep it.", "The chemical potentials rest on energies at 0 K in r²SCAN, by our DFT code, of the elements, the host and any competing phases, each relaxed within its symmetry and searched for lower magnetic states in small cells. Those phases were picked from lists of known and predicted crystals by earlier calculations and learned potentials' estimates, so one may have been missed. Unmeasured cells that seem to be only the host with a little of the guest weren't counted."], "on HSE06": ["Our DFT code then relaxed the perfect cell and two of the defect's structures in HSE06, on the same lattice. The perfect cell's atoms hardly moved. The valence-band top is the perfect cell's highest level, moved by HSE06's step from its k-point to the true top, and the gap of 0.8 eV is HSE06's by our DFT code.", "At each structure's end our DFT code searched for a lower electronic state, with the net spin free. The atoms were held in that search, so it can miss a state that is lower only once they have moved. For the states that count it found none more than 0.03 eV lower.", "With r²SCAN, VASP also relaxed the states that are stable or nearly so in a larger supercell, of 128 atoms whose images lie 16.1 Å apart, and corrected them likewise. That changed their energies by −0.06 eV at 0. In that cell they and the perfect crystal were last relaxed with four k-points in place of one, which by itself changed their energies by up to 0.01 eV. HSE06 wasn't run in that cell, and its energies at those charges are given the same changes. Any other charge takes the change of the nearest one that was repeated.", "The defect is neutral at every Fermi level, with no level found in the gap. No positive state was found to be stable in the gap. No negative state was found to be stable in the gap.", "Counting from the valence-band top, the study from r²SCAN's energies, in the same gap, has no level in the gap.", "The defect's own relaxation in HSE06 gained 0.00 eV at 0 and 0.01 eV at −2."], "on DD-RSH-CAM": ["Our DFT code then relaxed the perfect cell and two of the defect's structures in DD-RSH-CAM, on the same lattice. The perfect cell's atoms hardly moved. The valence-band top is the perfect cell's highest level, moved by DD-RSH-CAM's step from its k-point to the true top, and the gap of 0.7 eV is DD-RSH-CAM's by our DFT code. DD-RSH-CAM's share of exact exchange falls from 100% at short range to 6% at long range, which is the inverse of the crystal's electronic permittivity, and is half way between at 0.4 Å.", "At each structure's end our DFT code searched for a lower electronic state, with the net spin free. The atoms were held in that search, so it can miss a state that is lower only once they have moved. For the states that count it found none more than 0.03 eV lower.", "With r²SCAN, VASP also relaxed the states that are stable or nearly so in a larger supercell, of 128 atoms whose images lie 16.1 Å apart, and corrected them likewise. That changed their energies by −0.06 eV at 0. In that cell they and the perfect crystal were last relaxed with four k-points in place of one, which by itself changed their energies by up to 0.01 eV. DD-RSH-CAM wasn't run in that cell, and its energies at those charges are given the same changes. Any other charge takes the change of the nearest one that was repeated.", "The defect is neutral at every Fermi level, with no level found in the gap. No positive state was found to be stable in the gap. No negative state was found to be stable in the gap.", "Counting from the valence-band top, the study from r²SCAN's energies, in HSE06's gap of 0.8 eV, has no level in the gap.", "The defect's own relaxation in DD-RSH-CAM gained 0.00 eV at 0 and 0.02 eV at −2."]}, "run_times": ["HSE06 single point, with a search for lower states, in our DFT code (54 atoms): 136 s on 8 vCPUs (AMD EPYC).", "HSE06 relaxation, with a search for lower states, in our DFT code, 3 runs (54 atoms): 59 to 248 s each on 8 vCPUs (AMD EPYC).", "HSE06 band edges of the host in our DFT code (2 atoms): 6 s on 16 vCPUs (AMD EPYC).", "DD-RSH-CAM single point, with a search for lower states, in our DFT code (54 atoms): 165 s on 8 vCPUs (AMD EPYC).", "DD-RSH-CAM relaxation, with a search for lower states, in our DFT code, 3 runs (54 atoms): 87 to 315 s each on 8 vCPUs (AMD EPYC).", "DD-RSH-CAM band edges of the host in our DFT code (2 atoms): 5 s on 16 vCPUs (AMD EPYC).", "HSE06 single point of a reference in our DFT code, 2 runs (1 to 2 atoms): 15 to 16 s each on 8 vCPUs (AMD EPYC).", "r²SCAN single point, with a search for lower states, in our DFT code, 2 runs (54 atoms): 27 to 46 s each on 8 vCPUs (AMD EPYC).", "r²SCAN single point of a reference in our DFT code, 2 runs (1 to 2 atoms): 4 to 6 s each on 8 vCPUs (AMD EPYC)."]}